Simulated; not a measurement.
{"formula": "FrAgCu2Se2", "space_group": "C2/m", "property": "electric field gradients and quadrupole couplings", "method": {"name": "r²SCAN+rVV10", "program": "dft", "known_error": "In our tests on 74 crystals, 83 quadrupole couplings of various elements lay typically 10% from the measured ones, and within 25% four times in five, though small ones can be far off."}, "notes": ["The gradients are for atoms at rest. Vzz is the tensor's principal value of largest size. A coupling is the size of eQVzz/h, for the isotope's tabulated quadrupole moment Q (Stone, IAEA, INDC(NDS)-0833, 2021).", "We haven't compared a gradient at Fr with measurement, so the known error doesn't cover it.", "The values leave out spin–orbit coupling.", "The remaining notes are on the crystal's structure and ground state.", "Nearly all the compounds of Fr from which the hull is built are copies of like elements' compounds, so a missing competing phase is likelier than usual.", "r²SCAN+rVV10 puts Cu's and Ag's filled d levels too high, so such a compound's gap is typically 0.6 to 1.1 eV too narrow, and can close."], "values": {"sites": {"Fr": {"Vzz_1e21_V_per_m2": -4.13, "asymmetry": 0.38}, "Ag": {"Vzz_1e21_V_per_m2": -16.8, "asymmetry": 0.04}, "Cu": {"Vzz_1e21_V_per_m2": -7.4, "asymmetry": 0.06, "Vzz_axis": "towards a neighbouring Se", "isotope": "63Cu", "quadrupole_coupling_size_MHz": 39.4, "highest_NQR_line_MHz": 19.7}, "Se": {"Vzz_1e21_V_per_m2": 10.0, "asymmetry": 0.29}}}, "structure": {"cell": {"a": 9.894, "b": 5.296, "c": 7.057, "beta": 91.16}, "sites": [["Fr", "2a", 0, 0, 0], ["Ag", "2d", 0, 0.5, 0.5], ["Cu", "4f", 0.25, 0.25, 0.5], ["Se", "4i", 0.3176, 0, 0.7461]], "relaxed_in": "r²SCAN+rVV10", "starting_structure": "a guess, made by putting other elements into another crystal's structure, with its cell estimated from like compounds, by learned potentials and a fit to DFT's volumes"}, "ground_state": {"method": "r²SCAN+rVV10", "program": "dft", "energy_above_hull_meV_per_atom": 73, "magnetic_order": "none"}, "notes_on_the_results": {"notes": ["Among the atoms of Cu, Vzz lies along 2 different directions.", "By Löwdin's projections, Cu's d orbitals hold 9.80 electrons, and dxy + dx²−y² − (dxz + dyz)/2 − dz² is +0.14, with z along the axis of Vzz. These counts move charge from anions to cations, so they compare only between sites with like neighbours, and to about 0.03 electron. A positive imbalance makes Vzz more positive, but uneven p orbitals, which aren't counted, often outweigh it."]}, "run_times": {"this_property": ["r²SCAN+rVV10 single point with electric field gradients (6 atoms, 240 k-points): 72 s on 4 vCPUs (Intel Xeon).", "r²SCAN+rVV10 single point (6 atoms, 240 k-points): 79 s on 4 vCPUs (Intel Xeon).", "Together these used 10 vCPU-minutes."]}}